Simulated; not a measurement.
{"formula": "KRaSiO3(OH)", "space_group": "P2_1", "property": "relaxed structure and formation energy", "method": {"name": "r²SCAN", "program": "dft", "known_error": "On oxides and halides in our tests, it missed measured formation enthalpies by 0.07 eV per atom and volumes by 1% on average."}, "notes": ["A learned potential took the relaxation's first steps, and DFT finished it. No distortion of lower symmetry was looked for, except any that an order of spins or orbitals brings, so the crystal may be unstable against one.", "The values with spin–orbit coupling rest on a further run, with no atom moved. All the others leave it out.", "The hull is built from a list of measured and predicted phases of these elements, in the same method. Most of those were relaxed by a learned potential and then loosely by DFT, which in a few left the potential's cell as it was.", "A label such as O1 counts that element's sites, in the structure's order.", "Our list of phases has no other structure of this formula, so none was compared.", "Nearly all the compounds of Ra from which the hull is built are copies of like elements' compounds, so a missing competing phase is likelier than usual.", "Radium has no stable isotope, so this crystal is radioactive.", "The gap in r²SCAN is typically 20 to 30% too narrow, by our tests."], "values": {"formation_energy_eV_per_atom": -2.517, "energy_above_hull_meV_per_atom": 25, "cohesive_energy_eV_per_atom": 5.1, "band_gap_eV": 4.38, "gap_is_direct": true, "least_direct_gap_eV": 4.38, "density_g_per_cm3": 4.67, "volume_Å3_per_atom": 15.92, "magnetic_order": "none", "formation_energy_with_spin_orbit_eV_per_atom": -2.517, "band_gap_with_spin_orbit_eV": 4.34, "least_direct_gap_with_spin_orbit_eV": 4.36, "dimensions_of_bonding": 3, "is_polar": true, "nearest_neighbours_Å": {"H–O": 1.0, "Si–O": 1.61, "K–O": 2.62, "Ra–O": 2.71}, "neighbours": {"K": "9 O at 2.62 to 3.45 Å and 2 Si at 3.31 and 3.44 Å [1 more O at 3.91 Å]", "Ra": "6 O at 2.71 to 2.91 Å [RaO₆ octahedron, angles 75 to 112°; 1 more O at 3.57 Å]", "H": "1 O at 1.00 Å, facing 1 O at 1.68 Å (O–H···O 174°)", "Si": "4 O at 1.61 to 1.72 Å [SiO₄ tetrahedron, angles 105 to 114°]", "O1": "1 Si at 1.63 Å, 1 Ra at 2.76 Å and 2 K at 2.77 and 2.95 Å", "O2": "1 Si at 1.62 Å, 2 K at 2.62 and 3.26 Å and 2 Ra at 2.71 and 2.74 Å", "O3": "1 H at 1.00 Å, 1 Si at 1.72 Å, 1 Ra at 2.91 Å and 3 K (1 at 3.01, 1 at 3.14 and 1 at 3.45 Å)", "O4": "1 Si at 1.61 Å, 2 Ra at 2.72 and 2.83 Å and 2 K at 2.90 and 3.18 Å"}, "shortest_distances_of_other_pairs_Å": {"K–Ra": 3.7, "Ra–Si": 3.74}, "lowest_mixture_of_other_formulas": [{"formula": "K4RaSi3O9", "space_group": "Ama2", "share_of_atoms": 0.354, "formation_energy_eV_per_atom": -2.724, "structure_is_by_analogy": true}, {"formula": "Ra2SiO4", "space_group": "Pnma", "share_of_atoms": 0.292, "formation_energy_eV_per_atom": -3.162, "structure_is_by_analogy": true}, {"formula": "KOH·H2O", "space_group": "P2_1/c", "share_of_atoms": 0.25, "formation_energy_eV_per_atom": -1.302, "structure_is_from": "the Materials Project"}, {"formula": "RaSiO3", "space_group": "P2_12_12_1", "share_of_atoms": 0.104, "formation_energy_eV_per_atom": -3.17, "structure_is_by_analogy": true}], "energy_above_that_mixture_meV_per_atom": 25}, "structure": {"cell": {"a": 5.974, "b": 8.271, "c": 5.876, "beta": 118.66}, "sites": [["K", "2a", 0.1941, 0, 0.3745], ["Ra", "2a", 0.4928, 0.7445, 0.026], ["H", "2a", 0.0706, 0.7069, 0.4881], ["Si", "2a", 0.1196, 0.4752, 0.2915], ["O", "2a", 0.143, 0.3213, 0.4757], ["O", "2a", 0.1764, 0.0053, 0.9211], ["O", "2a", 0.212, 0.6434, 0.4864], ["O", "2a", 0.3107, 0.4683, 0.1695]], "relaxed_in": "r²SCAN", "before_relaxation": {"source": "a guess, made by putting other elements into another crystal's structure, with its cell estimated from like compounds, by learned potentials and a fit to DFT's volumes", "space_group": "P2_1", "cell": {"a": 5.888, "b": 8.291, "c": 5.917, "beta": 118.4}, "sites": [["K", "2a", 0.191, 0, 0.368], ["Ra", "2a", 0.4954, 0.7509, 0.0411], ["H", "2a", 0.1066, 0.6952, 0.5165], ["Si", "2a", 0.1245, 0.47, 0.2942], ["O", "2a", 0.1212, 0.3107, 0.4547], ["O", "2a", 0.1683, 0.0196, 0.9137], ["O", "2a", 0.2433, 0.6251, 0.514], ["O", "2a", 0.3213, 0.4622, 0.1748]]}}, "notes_on_the_results": {"notes": ["Through its 6 O, Ra shares edges with 2 Ra, and corners with 6 Si. Through its 4 O, Si shares corners with 6 Ra. That count leaves out K.", "The formation energy is relative to bcc K, bcc Ra, H₂ molecules, diamond Si and O₂ molecules.", "The relaxed crystal is itself among the listed phases, one built by analogy with a form of KBaHSiO₄.", "No moments survive from a start with parallel spins.", "The band gap is direct, at Γ. The valence bands are as high at a point near k = (0.11, 0, 0.04), to within 0.01 eV. Here k is in the reciprocal axes of the conventional cell."]}, "run_times": {"relaxation_and_ground_state": ["The learned potential PET-MAD, first guess at the structure, which DFT may not use (16 atoms): 8 s on 4 vCPUs (AMD EPYC).", "r²SCAN single point, 2 runs (16 atoms): 16 s (24 k-points) and 82 s (48 k-points, spin-polarised) on 4 vCPUs (Intel Xeon).", "r²SCAN single point (16 atoms, 144 k-points): 15 s on 16 vCPUs (Intel Xeon).", "r²SCAN relaxation (16 atoms, 48 k-points, 10 steps): 78 s on 16 vCPUs (Intel Xeon).", "r²SCAN single point with band energies (16 atoms, 48 k-points, bands at 93 k-points): 16 s on 16 vCPUs (Intel Xeon).", "r²SCAN single point with band energies, 2 runs (16 atoms, 48 k-points): 44 s (bands at 20 k-points) and 45 s (bands at 31 k-points) on 4 vCPUs (Intel Xeon).", "r²SCAN+SOC single point with band energies (16 atoms, 24 k-points, bands at 14 k-points): 39 s on 16 vCPUs (Intel Xeon).", "Together these used 52 vCPU-minutes."]}}